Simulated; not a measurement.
{"formula": "SrCa2WO6", "space_group": "R3", "property": "Raman spectrum", "method": {"name": "harmonic modes at Γ, from force constants, Born charges and Raman tensors by perturbation theory in r²SCAN, with Placzek's formula for a powder's areas at 532 nm and 300 K, off resonance", "program": "The DFT code, with our own scripts for the modes, their symmetries and their areas", "known_error": "In our tests on 40 insulators, half of 110 measured Raman lines were met within 1.4%, and nine in ten within 7%; the line of largest area was the one that is measured strongest in 8 of 10 crystals (whose spectra we took from memory), and no efficiency was set against a measured one."}, "notes": ["Strongest means of largest area. Widths aren't calculated, and a narrow line may stand taller.", "Only a few kinds of bond are examined in naming a mode's motion, so it may also stretch others.", "Polar modes are given at their transverse frequencies, with only the Raman area that is scattered within about 15 cm⁻¹ of those. Their longitudinal and oblique waves scatter at other frequencies, and are left out of the lines, the total and the shares.", "Stability away from Γ wasn't calculated.", "The values leave out spin–orbit coupling.", "The remaining notes are on the crystal's structure and ground state.", "In a wide-gap oxide of Ti, V, Nb, Ta, Mo or W, the gap in r²SCAN is typically 0 to 15% below the measured edge of absorption, by our tests.", "With spin–orbit coupling a gap in r²SCAN is usually too narrow, so it needn't be nearer the real one than the gap without."], "structure": {"cell": {"a": 5.742, "c": 14.937}, "sites": [["Sr", "3a", 0, 0, 0], ["Ca", "3a", 0, 0, 0.2203], ["Ca", "3a", 0, 0, 0.7256], ["W", "3a", 0, 0, 0.5159], ["O", "9b", 0.0668, 0.3649, 0.1183], ["O", "9b", 0.0734, 0.6706, 0.2679]], "relaxed_in": "r²SCAN", "starting_structure": "a calculated one from the Alexandria database"}, "values": {"lines_allowed_by_symmetry": 18, "strongest_line_cm-1": 783, "strongest_line_percent_of_area": 30, "strongest_line_efficiency_1e-9_per_cm_per_sr": 160, "total_efficiency_1e-9_per_cm_per_sr": 510, "lines": [{"frequency_cm-1": 125, "symmetry": "A", "area_percent_of_strongest": 10, "kinetic_energy_and_motion": "Sr 53%, W 18%, Ca 16%"}, {"frequency_cm-1": 160, "symmetry": "E", "area_percent_of_strongest": 8, "kinetic_energy_and_motion": "Sr 59%, W 19%, O 15%"}, {"frequency_cm-1": 189, "symmetry": "A", "area_percent_of_strongest": 7, "kinetic_energy_and_motion": "Ca 66%, Sr 21%"}, {"frequency_cm-1": 199, "symmetry": "E", "area_percent_of_strongest": 14, "kinetic_energy_and_motion": "Ca 54%, O 32%"}, {"frequency_cm-1": 220, "symmetry": "E", "area_percent_of_strongest": 15, "kinetic_energy_and_motion": "Ca 46%, O 42%"}, {"frequency_cm-1": 225, "symmetry": "A", "area_percent_of_strongest": 8, "kinetic_energy_and_motion": "Ca 72%, O 26%"}, {"frequency_cm-1": 255, "symmetry": "E", "area_percent_of_strongest": 45, "kinetic_energy_and_motion": "O 57%, Ca 35%"}, {"frequency_cm-1": 276, "symmetry": "A", "area_percent_of_strongest": 14, "kinetic_energy_and_motion": "O 88%"}, {"frequency_cm-1": 302, "symmetry": "E", "area_percent_of_strongest": 2, "kinetic_energy_and_motion": "O 60%, Ca 25%; bends WO₆ groups"}, {"frequency_cm-1": 312, "symmetry": "A", "area_percent_of_strongest": 1, "kinetic_energy_and_motion": "O 71%, W 17%; bends WO₆ groups"}, {"frequency_cm-1": 350, "symmetry": "A", "area_percent_of_strongest": 18, "kinetic_energy_and_motion": "O 78%; bends WO₆ groups"}, {"frequency_cm-1": 357, "symmetry": "E", "area_percent_of_strongest": 19, "kinetic_energy_and_motion": "O 80%; bends WO₆ groups"}, {"frequency_cm-1": 458, "symmetry": "E", "area_percent_of_strongest": 16, "kinetic_energy_and_motion": "O 97%; bends WO₆ groups"}, {"frequency_cm-1": 486, "symmetry": "A", "area_percent_of_strongest": 2, "kinetic_energy_and_motion": "O 96%; bends WO₆ groups"}, {"frequency_cm-1": 531, "symmetry": "E", "area_percent_of_strongest": 19, "kinetic_energy_and_motion": "O 99%"}, {"frequency_cm-1": 565, "symmetry": "A", "area_percent_of_strongest": 10, "kinetic_energy_and_motion": "O 99%"}, {"frequency_cm-1": 586, "symmetry": "E", "area_percent_of_strongest": 23, "kinetic_energy_and_motion": "O 96%; stretches W–O antisymmetrically"}, {"frequency_cm-1": 783, "symmetry": "A", "area_percent_of_strongest": 100, "kinetic_energy_and_motion": "O 100%; stretches W–O symmetrically"}], "optical_modes_by_where_symmetry_allows_them": {"Raman and infrared": "9A + 9E"}, "mean_electronic_permittivity": 3.78}, "ground_state": {"method": "r²SCAN", "program": "dft", "energy_above_hull_meV_per_atom": 81, "magnetic_order": "none"}, "notes_on_the_results": {"notes": ["In the vibration at 783 cm⁻¹, with the largest move of an atom taken as 0.1 Å, the first-order changes of length include +0.09 to +0.10 Å for W–O (1.90 to 1.97 Å long, and changing most at 1.90), −0.06 to 0.00 Å for Ca–O (2.25 to 2.46 Å long, and changing most at 2.38) and −0.08 to −0.07 Å for Sr–O (2.37 to 2.62 Å long, and changing most at 2.62).", "For the three strongest lines, the sites with at least 15% of the kinetic energy are: O1 (56%) and O2 (44%) in the A line at 783 cm⁻¹; O1 (35%), Ca1 (31%) and O2 (22%) in the E line at 255 cm⁻¹; O1 (87%) in the E line at 586 cm⁻¹. An element's sites are numbered in the structure's order."]}, "run_times": {"this_property": ["r²SCAN DFPT Γ-point phonons, permittivity and Born charges with their ground state (10 atoms, 4×4×4 k-mesh, further k-points of its own for the field's response): 24 s on 16 vCPUs (Intel Xeon).", "r²SCAN DFPT Raman tensors and χ⁽²⁾ with their ground state (10 atoms, 3×3×3 k-mesh, 5×5×5 k-mesh for the density and further k-points of its own for the field's response): 19 s on 16 vCPUs (AMD EPYC).", "Together these used 11 vCPU-minutes."]}}